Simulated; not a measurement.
{"material": "amorphous Sn₅₀Si₃₀Ge₂₀ oxide", "nominal_atomic_percent": {"Ge": 6.67, "O": 66.67, "Si": 10.0, "Sn": 16.67}, "how_its_cells_were_made": "The learned potential PET-MAD-S 1.6 cooled 6 melts of about 100 atoms (starting temperature 3600 to 4100 K) at 80 to 90 K/ps, with its pressure corrected to DFT's, to 45% of their starting temperature, and then to 300 K in a few ps. VASP, in r²SCAN+rVV10 without spin, then relaxed each glass's atoms and volume at 0 K. Springs kept the hot anions from pairing. So fast a quench leaves more disorder than a real glass has, and the composition may really crystallise or unmix.", "cell": "Number 3 of 6. One cell's values scatter about the glass's.", "atoms_in_the_cell": {"Ge": 6, "O": 66, "Si": 10, "Sn": 17}, "structure": {"method": "A learned potential's quench, last relaxed in r²SCAN+rVV10 by our DFT code.", "cubic_cell_side_angstrom": 11.05, "positions_angstrom": {"Ge": [[4.63, 1.73, 2.4], [9.61, 5.13, 0.01], [8.91, 4.9, 5.43], [4.34, 3.76, 4.85], [10.66, 7.32, 3.55], [5.65, 9.68, 1.6]], "O": [[9.15, 4.58, 3.69], [5.56, 9.15, 10.86], [0.73, 8.87, 10.51], [0.77, 2.64, 8.76], [4.69, 8.74, 2.7], [10.1, 1.59, 10.87], [1.54, 4.91, 10.12], [9.64, 10.35, 1.11], [7.89, 3.46, 5.77], [10.44, 6.71, 10.84], [5.89, 7.52, 8.67], [7.83, 6.1, 6.32], [2.3, 2.17, 0.12], [7.28, 9.2, 1.97], [3.26, 6.57, 3.52], [3.96, 5.74, 7.43], [3.85, 0.75, 7.81], [5.8, 10.17, 8.5], [8.76, 9.62, 4.73], [5.8, 6.18, 1.83], [1.31, 10.99, 0.77], [3.43, 8.76, 7.33], [0.71, 6.68, 8.44], [1.61, 6.65, 5.71], [9.67, 7.62, 2.1], [10.42, 4.84, 6.42], [0.71, 11.01, 9.08], [4.8, 3.09, 1.26], [10.57, 9.41, 6.61], [6.05, 4.53, 7.99], [6.37, 1.02, 6.74], [7.29, 3.22, 10.96], [3.0, 1.16, 2.47], [4.24, 3.22, 6.58], [9.63, 6.86, 4.88], [3.05, 10.19, 10.09], [5.8, 7.81, 5.64], [9.3, 9.27, 9.29], [10.17, 1.98, 6.78], [1.78, 4.15, 7.07], [3.07, 7.3, 9.51], [8.39, 2.28, 8.81], [8.06, 7.87, 10.89], [0.57, 1.95, 2.26], [5.12, 2.47, 3.93], [8.02, 5.47, 0.77], [4.65, 5.06, 10.49], [2.69, 3.91, 4.36], [5.59, 0.38, 1.83], [10.66, 0.35, 4.76], [8.96, 0.12, 7.78], [7.22, 7.03, 3.7], [2.56, 4.74, 1.7], [3.58, 3.35, 8.95], [5.28, 5.26, 4.96], [0.09, 3.0, 4.58], [8.05, 8.7, 7.28], [0.22, 8.89, 4.03], [10.52, 4.29, 1.18], [7.75, 0.62, 10.85], [8.81, 1.69, 2.12], [1.78, 7.24, 1.35], [0.75, 5.93, 3.35], [1.61, 1.37, 6.12], [5.89, 1.64, 9.27], [9.65, 4.56, 9.41]], "Si": [[1.76, 1.36, 1.41], [10.35, 9.83, 5.0], [4.48, 4.22, 7.91], [1.49, 10.35, 10.36], [0.16, 1.66, 5.53], [7.28, 1.95, 10.02], [5.43, 0.67, 8.03], [9.1, 0.78, 0.8], [9.36, 9.6, 7.67], [2.21, 6.11, 2.41]], "Sn": [[1.16, 4.79, 5.25], [6.09, 4.57, 0.65], [7.89, 7.95, 5.34], [10.34, 1.34, 8.95], [3.09, 3.93, 11.01], [2.48, 2.19, 7.65], [0.31, 4.65, 8.4], [7.61, 7.25, 1.76], [8.1, 1.89, 6.86], [7.16, 8.87, 9.42], [2.39, 7.12, 7.41], [5.13, 7.02, 3.71], [10.11, 3.1, 2.69], [9.92, 8.65, 0.21], [1.41, 6.89, 10.48], [5.92, 6.29, 7.0], [4.21, 8.92, 9.17]]}}, "density": {"method": "The volume that VASP's r²SCAN+rVV10 gave after the learned potential's quench.", "known_error": "It was 4% from the measured density (root mean square) in 45 oxide glasses and dense films.", "g_per_cm3": 4.66}, "thermal_conductivity": {"method": "Calculated by the harmonic theory of Allen and Feldman, in r²SCAN+rVV10 without spin, by our plane-wave PAW DFT code. That relaxed the cell's atoms again at its volume, to 0.003 eV/Å, and found its force constants by perturbation theory, at 500 eV and Γ. They were interpolated to 4×4×4 wavevectors, with the long-ranged forces of the Born charges. A mode's diffusivity sums its couplings to the others by the heat flux, and we gave that sum's delta function a Gaussian's standard deviation of 1.3 meV, which is four spacings of the lower half of the modes. The modes have Bose–Einstein statistics, and the structure is frozen at every temperature. Anharmonicity, the long free paths of sound waves, any electrons' heat and a film's interfaces are left out.", "known_error": "It usually reads low, and it failed its check on films. For about 55 bulk oxide glasses at room temperature, it gave a median 0.8 of the measured value, and 0.65 to 1.1 for eight in ten. About a quarter of those were measured as diffusivities, which we multiplied by our own heat capacities. For 19 oxide and nitride films the median was 0.8 too, but that range was 0.5 to 1.6, and it predicted the changes between one laboratory's films no better than assuming none. In–Zn and In–Ga–Zn oxides read 0.45 to 0.75, and no oxide of Hf or Zr could be checked. Other temperatures are nearly unchecked, and the cold values can be much lower still, as Si₃N₄'s was at 100 K.", "at_300_k_w_per_m_k": 0.589, "along_x_y_and_z_at_300_k_w_per_m_k": [0.594, 0.622, 0.551], "by_temperature_w_per_m_k": {"100 K": 0.334, "150 K": 0.438, "200 K": 0.507, "250 K": 0.555, "300 K": 0.589, "400 K": 0.634, "500 K": 0.661, "600 K": 0.677}}, "dielectric_response": {"method": "Perturbation theory in r²SCAN+rVV10 by our DFT code, on a shifted 2×2×2 mesh, with the ions' part from the harmonic modes at Γ. One soft mode can dominate that part in a cell.", "known_error": "These weren't themselves checked against measurements. In 356 oxide cells both constants were a median 2% above those of a method in VASP, whose static constant erred by about 25% against measured oxides. That one was 1.6 to 1.8 times too high for five of nine films with much La or Zr, and only 0.4 to 0.6 of the four highest measured constants, those of Nb₂O₅, SrTa₂O₆, LaLuO₃ and a bismuth borate.", "electronic_dielectric_constant": 3.22, "static_dielectric_constant": 8.38, "mean_born_charges_e": {"Ge": 3.52, "O": -1.82, "Si": 3.33, "Sn": 3.87}}, "run_times": ["r²SCAN+rVV10 relaxation, perturbation theory with a field and Allen–Feldman sums in our DFT code (99 atoms): 554 s on 16 vCPUs (AMD EPYC)."]}